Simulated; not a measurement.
{"formula": "CaBiNiO(PO4)2", "space_group": "Pnma", "property": "magnetic ground state among collinear orders", "method": {"name": "r²SCAN+U (U = 2.4 eV on Ni)", "program": "dft", "known_error": "On oxides and halides with a U in our tests, it told rightly whether a magnet has a net moment or is an antiferromagnet in 158 of 184, missed measured ordered moments by 0.3 μB on average, and gave an order to 10 of 11 that really have none. Its competing phases and elements may have used any of our builds. Put on one zero, their energies agreed within 0.13 meV per atom in nine of ten, but about one magnetic run in fifty ended in another state."}, "notes": ["The moments are spins alone, and a site's is that within a sphere whose radius is about 0.4 of its atom's shortest bond.", "A label such as O1 counts that element's sites, in the structure's order."], "caution": "Some of these results are doubtful; see the notes after them.", "values": {"magnetic_order": "antiferromagnetic", "kind_of_order_is_decided_in_this_method": true, "net_moment_μB_per_formula_unit": 0.0, "site_moments_μB": {"Bi": [0.07, -0.07, 0.0], "Ni": [1.73, -1.73], "O1": [0.25, -0.25, 0.0], "O2": [0.13, -0.13, 0.0], "O4": [0.05, -0.05, 0.0], "O5": [0.1, -0.1, 0.0], "O7": [0.05, -0.05, 0.0]}, "list_of_orders": [{"order": "spins opposed in half of the Ni–Ni pairs at 3.37 Å, none at 6.74 Å, none at 7.30 Å and half at 8.18 Å", "energy_meV_per_magnetic_atom": -5.8}, {"order": "the ground state's order (spins opposed in half of the Ni–Ni pairs at 3.37 Å, all at 6.74 Å, none at 7.30 Å and all at 8.18 Å)", "energy_meV_per_magnetic_atom": -5.0}, {"order": "spins opposed in half of the Ni–Ni pairs at 3.37 Å, all at 6.74 Å, none at 7.30 Å and half at 8.18 Å", "energy_meV_per_magnetic_atom": -4.0}, {"order": "spins opposed in half of the Ni–Ni pairs at 3.37 Å, all at 6.74 Å, all at 7.30 Å and half at 8.18 Å", "energy_meV_per_magnetic_atom": -3.4}, {"order": "parallel spins", "energy_meV_per_magnetic_atom": 0}, {"order": "spins opposed in all of the Ni–Ni pairs at 3.37 Å, none at 6.74 Å, none at 7.30 Å and all at 8.18 Å", "energy_meV_per_magnetic_atom": 19.9}]}, "structure": {"cell": {"a": 14.661, "b": 6.727, "c": 7.299}, "sites": [["Ca", "4c", 0.2038, 0.25, 0.0995], ["Bi", "4c", 0.1167, 0.25, 0.6346], ["Ni", "4a", 0, 0, 0], ["P", "4c", 0.3179, 0.25, 0.6169], ["P", "4c", 0.4187, 0.25, 0.1404], ["O", "4c", 0.0648, 0.25, 0.8965], ["O", "4c", 0.248, 0.25, 0.452], ["O", "4c", 0.2545, 0.25, 0.7883], ["O", "4c", 0.4812, 0.25, 0.3073], ["O", "4c", 0.4716, 0.25, 0.9602], ["O", "8d", 0.1255, 0.5589, 0.1127], ["O", "8d", 0.149, 0.5734, 0.6415]], "relaxed_in": "r²SCAN+U (U = 2.4 eV on Ni)", "starting_structure": "a calculated one from the Materials Project"}, "ground_state": {"method": "r²SCAN+U", "program": "dft", "energy_above_hull_meV_per_atom": 92}, "notes_on_the_results": {"notes": ["By their coarse meshes of k-points, the list's energies can be several meV off.", "Spins are opposed in half of the Ni–Ni pairs at 3.36 Å. The spins form (210) layers 2.5 Å apart, two up and two down.", "This is the lowest state found from 14 collinear starts. The list's distances and energies, per Ni, are from rougher runs with fewer k-points, on the structure relaxed from parallel spins. With the two compared states relaxed and with the full k-points, this state lies 11.4 meV per Ni below parallel spins. The order that is lowest in the list ends 4.2 meV per Ni above this one. The list leaves out further states, from −3.3 up.", "In its magnetic order, a distortion shifts atoms by up to 0.02 Å, which is averaged out in the structure that is given.", "The electrons with a U may settle in several states, and this is the lowest that a search found in this cell.", "A further run with spin–orbit coupling didn't finish.", "The crystal comes out as a metal with its U, which suits insulators: a U favours moments, and an order of charges or orbitals that would open a gap can be missed.", "The ground state leaves out spin–orbit coupling, which would change its few states at the Fermi level."]}}